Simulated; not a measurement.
{"formula": "RbTbCdBr6", "space_group": "P-31c", "property": "refractive index and optical absorption", "method": {"name": "r²SCAN+rVV10 by independent particles, moved to HSE06's gap, without excitons, local fields, phonons or spin–orbit coupling", "program": "our DFT code", "known_error": "We have no test with 4f electrons held in the core, and in our tests on 54 other crystals with direct gaps over 1.2 eV, it missed the refractive index measured below the gap by 3% on average."}, "notes": ["The 4f electrons of Tb are held in the core, so every transition from or to them is missing, and the real crystal can absorb light below these onsets.", "The onsets rest on HSE06's gap, which is too narrow in such halides, and leave out excitons, which lower a real edge and so take back part of that error. In our tests on five, that gap lay from 1.5 eV under the measured edge of absorption to 0.3 above it.", "The remaining notes are on the crystal's structure and ground state.", "Tb is calculated as trivalent, with its 4f electrons held in the core, so their moment and levels are left out. Its PAW file is pslibrary's, regenerated with an added f projector that was set by agreement with VASP.", "The gap in r²SCAN+rVV10 is usually too narrow, but the 4f levels that are left out, above all Pr's and Tb's, can really lie inside a wide gap, and make the real one narrower still."], "values": {"refractive_index_at_long_wavelengths": 1.79, "electronic_permittivity": 3.2, "refractive_index_at_589_nm": 1.83, "refractive_index_at_589_nm_by_polarisation": {"across c": 1.84, "along c": 1.81}, "birefringence_at_long_wavelengths": 0.018, "birefringence_at_589_nm": 0.023, "abbe_number": 28, "onset_of_direct_absorption_at_1_per_μm_eV": 4.71, "onset_above_band_gap_eV": 0.05, "onset_of_direct_absorption_at_10_per_μm_eV": 5.06, "direct_absorption_at_589_nm_per_μm": 0, "efficiency_of_an_ideal_solar_cell_0.5_μm_thick_by_direct_absorption_percent": 0.0}, "structure": {"cell": {"a": 7.228, "c": 14.444}, "sites": [["Rb", "2b", 0, 0, 0], ["Tb", "2c", "1/3", "2/3", 0.25], ["Cd", "2d", "2/3", "1/3", 0.25], ["Br", "12i", 0.0029, 0.3778, 0.6372]], "relaxed_in": "r²SCAN+rVV10", "starting_structure": "a calculated one from the Alexandria database"}, "ground_state": {"method": "r²SCAN+rVV10", "program": "our DFT code", "energy_above_hull_meV_per_atom": 36, "magnetic_order_without_4f_moments": "none"}, "notes_on_the_results": {"notes": ["Every transition is moved up by 0.68 eV, which makes the least direct gap 4.66 eV, as in HSE06. That is also its band gap.", "The transition across r²SCAN+rVV10's least direct gap, at Γ, is weak: its Kane energy 2|p|²/m is 0.68 eV, as a mean over polarisations (1.0 across c and 0.00 along c). That is summed over the 2 transitions within about 0.03 eV of the lowest. The first transition at that point whose mean Kane energy is 1 eV or more lies 0.30 eV higher.", "Some polarisation reaches 1 per μm at 4.69 eV, and at 4.92 eV all of them do, a spread of 0.23 eV. By axis, it is first reached at 4.69 eV across c and 4.92 eV along c.", "Up to 12 eV, the mean ε₂, smoothed by 0.1 eV, has peaks of 2.3 at 5.5 eV, 3.1 at 6.4 eV, 3.2 at 7.0 eV and 6.1 at 8.3 eV."]}, "run_times": {"this_property": ["Our DFT code, HSE06 single point with band energies (18 atoms, 12 k-points, bands at 2 k-points): 2.6 min on 16 vCPUs (Intel Xeon).", "Our DFT code, r²SCAN+rVV10 single point with independent-particle optics (18 atoms, 32 k-points, 203 bands, k·p interpolation between the k-points): 4.8 min on 4 vCPUs (Intel Xeon).", "Our DFT code, r²SCAN+rVV10 single point with independent-particle optics (18 atoms, 32 k-points, 1 k-point for the optics, 62 empty bands): 48 s on 4 vCPUs (Intel Xeon).", "Together these used 64 vCPU-minutes."]}}